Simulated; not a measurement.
{"material": "amorphous Si₆₄Sr₂₉Al₇ oxide", "nominal_atomic_percent": {"Al": 2.62, "O": 62.62, "Si": 23.93, "Sr": 10.84}, "how_its_cells_were_made": "The learned potential PET-MAD-S 1.6 cooled 6 melts of about 99 atoms (starting temperature 3400 to 4200 K) at 75 to 93 K/ps, with its pressure corrected to DFT's, to 45% of their starting temperature, and then to 300 K in a few ps. VASP, in r²SCAN+rVV10 without spin, then relaxed each glass's atoms and volume at 0 K. Springs kept the hot anions from pairing. So fast a quench leaves more disorder than a real glass has, and the composition may really crystallise or unmix.", "cell": "Number 3 of 6. One cell's values scatter about the glass's.", "atoms_in_the_cell": {"Al": 4, "O": 62, "Si": 23, "Sr": 10}, "structure": {"method": "A learned potential's quench, last relaxed in r²SCAN+rVV10 by our DFT code.", "cubic_cell_side_angstrom": 11.325, "positions_angstrom": {"Al": [[1.48, 6.31, 3.57], [3.77, 1.74, 1.18], [3.13, 4.28, 8.36], [3.55, 4.88, 5.44]], "O": [[3.41, 10.08, 5.83], [6.54, 3.66, 3.27], [3.13, 7.61, 0.13], [7.4, 6.18, 5.29], [10.64, 3.56, 1.19], [3.2, 9.66, 9.72], [9.48, 4.62, 5.06], [2.11, 1.1, 1.22], [9.54, 3.08, 7.57], [8.38, 5.93, 2.85], [3.96, 5.37, 1.04], [8.45, 2.14, 3.92], [10.31, 5.98, 0.12], [10.98, 7.69, 7.01], [2.92, 5.36, 7.02], [10.25, 8.32, 9.54], [0.17, 5.79, 2.49], [8.14, 2.92, 1.31], [2.96, 9.96, 1.05], [4.77, 3.68, 8.62], [4.87, 0.57, 0.55], [9.6, 9.81, 0.91], [6.49, 5.3, 10.14], [10.58, 9.56, 5.25], [5.91, 8.03, 6.67], [2.74, 7.12, 2.72], [10.12, 1.09, 0.88], [6.69, 1.05, 2.39], [9.72, 7.24, 4.59], [8.15, 0.97, 8.59], [9.34, 0.5, 5.69], [0.93, 10.48, 10.87], [1.03, 0.85, 6.77], [5.26, 9.05, 11.05], [7.49, 7.71, 0.55], [9.32, 2.75, 10.26], [2.47, 1.85, 4.69], [4.06, 2.31, 2.79], [4.71, 6.24, 5.36], [1.12, 9.4, 8.36], [4.51, 3.43, 5.26], [7.25, 0.31, 11.17], [10.07, 10.13, 7.68], [0.48, 10.67, 2.1], [2.13, 4.91, 4.37], [2.82, 5.12, 9.85], [7.21, 3.29, 8.61], [6.31, 5.49, 7.46], [2.03, 0.6, 9.15], [2.1, 2.93, 7.93], [4.94, 0.85, 5.0], [7.36, 9.02, 8.67], [9.5, 11.18, 3.16], [8.0, 9.57, 6.13], [3.79, 0.91, 7.36], [3.6, 3.05, 0.06], [5.21, 7.49, 1.81], [1.02, 7.57, 4.77], [6.42, 9.92, 1.78], [11.08, 1.75, 4.15], [1.49, 4.63, 0.68], [5.75, 10.61, 7.1]], "Si": [[8.68, 2.46, 8.74], [6.34, 0.11, 1.12], [9.53, 2.57, 0.52], [9.64, 1.09, 4.2], [4.03, 2.13, 4.41], [6.09, 6.48, 6.16], [3.71, 6.91, 1.49], [3.66, 9.11, 11.16], [6.2, 8.54, 0.97], [8.78, 5.87, 4.39], [6.79, 9.32, 7.22], [1.76, 10.39, 9.48], [1.64, 10.91, 0.97], [2.21, 1.34, 7.7], [7.39, 2.46, 2.72], [4.45, 11.21, 6.24], [2.97, 4.53, 11.31], [10.19, 11.0, 1.71], [11.26, 5.09, 1.0], [10.91, 8.81, 8.21], [9.43, 10.31, 6.2], [6.13, 4.51, 8.82], [10.9, 7.95, 5.39]], "Sr": [[3.08, 7.85, 6.7], [1.38, 11.07, 4.72], [5.76, 1.09, 9.32], [8.39, 6.85, 9.77], [8.92, 10.48, 10.0], [7.45, 3.45, 5.83], [0.12, 3.22, 6.22], [1.36, 2.98, 2.83], [6.61, 5.23, 1.4], [9.66, 7.64, 1.82]]}}, "density": {"method": "The volume that VASP's r²SCAN+rVV10 gave after the learned potential's quench.", "known_error": "It was 4% from the measured density (root mean square) in 45 oxide glasses and dense films.", "g_per_cm3": 3.0}, "thermal_conductivity": {"method": "Calculated by the harmonic theory of Allen and Feldman, in r²SCAN+rVV10 without spin, by our plane-wave PAW DFT code. That relaxed the cell's atoms again at its volume, to 0.003 eV/Å, and found its force constants by perturbation theory, at 500 eV and Γ. They were interpolated to 4×4×4 wavevectors, with the long-ranged forces of the Born charges. A mode's diffusivity sums its couplings to the others by the heat flux, and we gave that sum's delta function a Gaussian's standard deviation of 1.4 meV, which is four spacings of the lower half of the modes. The modes have Bose–Einstein statistics, and the structure is frozen at every temperature. Anharmonicity, the long free paths of sound waves, any electrons' heat and a film's interfaces are left out.", "known_error": "It usually reads low, and it failed its check on films. For about 55 bulk oxide glasses at room temperature, it gave a median 0.8 of the measured value, and 0.65 to 1.1 for eight in ten. About a quarter of those were measured as diffusivities, which we multiplied by our own heat capacities. For 19 oxide and nitride films the median was 0.8 too, but that range was 0.5 to 1.6, and it predicted the changes between one laboratory's films no better than assuming none. In–Zn and In–Ga–Zn oxides read 0.45 to 0.75, and no oxide of Hf or Zr could be checked. Other temperatures are nearly unchecked, and the cold values can be much lower still, as Si₃N₄'s was at 100 K.", "at_300_k_w_per_m_k": 0.725, "along_x_y_and_z_at_300_k_w_per_m_k": [0.724, 0.762, 0.688], "by_temperature_w_per_m_k": {"100 K": 0.391, "150 K": 0.521, "200 K": 0.611, "250 K": 0.676, "300 K": 0.725, "400 K": 0.793, "500 K": 0.836, "600 K": 0.865}}, "dielectric_response": {"method": "Perturbation theory in r²SCAN+rVV10 by our DFT code, on a shifted 2×2×2 mesh, with the ions' part from the harmonic modes at Γ. One soft mode can dominate that part in a cell.", "known_error": "These weren't themselves checked against measurements. In 356 oxide cells both constants were a median 2% above those of a method in VASP, whose static constant erred by about 25% against measured oxides. That one was 1.6 to 1.8 times too high for five of nine films with much La or Zr, and only 0.4 to 0.6 of the four highest measured constants, those of Nb₂O₅, SrTa₂O₆, LaLuO₃ and a bismuth borate.", "electronic_dielectric_constant": 2.45, "static_dielectric_constant": 6.65, "mean_born_charges_e": {"Al": 2.6, "O": -1.71, "Si": 3.11, "Sr": 2.42}}, "run_times": ["r²SCAN+rVV10 relaxation, perturbation theory with a field and Allen–Feldman sums in our DFT code (99 atoms): 426 s on 16 vCPUs (AMD EPYC)."]}